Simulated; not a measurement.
{"formula": "La5V3O7Se6", "space_group": "Pmmn", "property": "electric field gradients and quadrupole couplings", "method": {"name": "r²SCAN", "program": "dft", "known_error": "These runs use the DFT code's usual PAW data, as the ground state did."}, "notes": ["The gradients are for atoms at rest. Vzz is the tensor's principal value of largest size. A coupling is the size of eQVzz/h, for the isotope's tabulated quadrupole moment Q (Stone, IAEA, INDC(NDS)-0833, 2021). A site's number counts its element's sites in the structure's order.", "The gradients are those of the magnetic state, whose order, uneven filling of the orbitals or slight distortion can give a site a gradient or an asymmetry that the structure's symmetry forbids. Where it makes a site's atoms differ, the largest is given. An NQR line leaves out the hyperfine field of that order, which would split it.", "The remaining notes are on the crystal's structure and ground state.", "One compound that might be among its lowest competing phases, La₁₃V₇O₁₅Se₁₆ (space group Cmc2_1, with 102 atoms in its primitive cell), went uncalculated, so the energy above the hull may be too low.", "Without a U, r²SCAN can turn an insulating oxide or halide with moments into a metal.", "r²SCAN can give a metal moments that are too large, or that the real one lacks, and can choose the wrong order."], "caution": "Some of these results are doubtful; see the notes after them.", "values": {"sites": {"La1": {"Vzz_1e21_V_per_m2": -6.44, "asymmetry": 0.45, "isotope": "139La", "quadrupole_coupling_size_MHz": 32.1, "highest_NQR_line_MHz": 6.73}, "La2": {"Vzz_1e21_V_per_m2": 10.5, "asymmetry": 0.6, "isotope": "139La", "quadrupole_coupling_size_MHz": 52.5, "highest_NQR_line_MHz": 10.8}, "La3": {"Vzz_1e21_V_per_m2": 7.4, "asymmetry": 0.56, "isotope": "139La", "quadrupole_coupling_size_MHz": 36.9, "highest_NQR_line_MHz": 7.64}, "V1": {"Vzz_1e21_V_per_m2": -9.82, "asymmetry": 0.03, "Vzz_axis": "along b (towards a neighbouring O)", "isotope": "51V", "quadrupole_coupling_size_MHz": 12.3, "highest_NQR_line_MHz": 2.64}, "V2": {"Vzz_1e21_V_per_m2": -6.66, "asymmetry": 0.89, "Vzz_axis": "towards a neighbouring O", "isotope": "51V", "quadrupole_coupling_size_MHz": 8.37, "highest_NQR_line_MHz": 1.64}, "O1": {"Vzz_1e21_V_per_m2": -0.93, "asymmetry": 0.67, "isotope": "17O", "quadrupole_coupling_size_MHz": 0.578, "highest_NQR_line_MHz": 0.162}, "O2": {"Vzz_1e21_V_per_m2": -1.31, "asymmetry": 0.42, "isotope": "17O", "quadrupole_coupling_size_MHz": 0.81, "highest_NQR_line_MHz": 0.235}, "O3": {"Vzz_1e21_V_per_m2": -0.99, "asymmetry": 1.0, "isotope": "17O", "quadrupole_coupling_size_MHz": 0.613, "highest_NQR_line_MHz": 0.162}, "O4": {"Vzz_1e21_V_per_m2": -2.71, "asymmetry": 0.48, "isotope": "17O", "quadrupole_coupling_size_MHz": 1.67, "highest_NQR_line_MHz": 0.483}, "Se1": {"Vzz_1e21_V_per_m2": -7.66, "asymmetry": 0.95}, "Se2": {"Vzz_1e21_V_per_m2": -7.78, "asymmetry": 0.86}, "Se3": {"Vzz_1e21_V_per_m2": -6.23, "asymmetry": 0.5}, "Se4": {"Vzz_1e21_V_per_m2": -10.4, "asymmetry": 0.93}}}, "structure": {"origin_choice": 2, "cell": {"a": 3.917, "b": 18.22, "c": 10.526}, "sites": [["La", "2a", 0.25, 0.25, 0.2255], ["La", "4e", 0.25, 0.0847, 0.5906], ["La", "4e", 0.25, 0.6355, 0.0192], ["V", "2b", 0.25, 0.75, 0.3124], ["V", "4e", 0.25, 0.0572, 0.2517], ["O", "2b", 0.25, 0.75, 0.8998], ["O", "4e", 0.25, 0.1274, 0.1157], ["O", "4e", 0.25, 0.5024, 0.3944], ["O", "4e", 0.25, 0.6515, 0.2927], ["Se", "2a", 0.25, 0.25, 0.5347], ["Se", "2a", 0.25, 0.25, 0.8622], ["Se", "4e", 0.25, 0.0148, 0.8553], ["Se", "4e", 0.25, 0.6318, 0.6425]], "relaxed_in": "r²SCAN", "starting_structure": "a measured one from the Crystallography Open Database"}, "ground_state": {"method": "r²SCAN", "program": "dft", "energy_above_hull_meV_per_atom": 0, "magnetic_order": "ferromagnetic", "kind_of_order_is_decided_in_this_method": false}, "notes_on_the_results": {"notes": ["At La1, La2, La3, O1, O2, O3, O4, Se1, Se2, Se3 and Se4, a coarser mesh of k-points may change the gradient by up to a quarter, or by 0.04 × 10²¹ V/m² where it is small.", "Where the asymmetry is near 1, Vzz's sign and axis say little.", "The remaining notes are on the crystal's structure and ground state.", "The magnetic order is undecided, since the lowest states are too close to rank with confidence.", "The ground state's Fermi level lies about 0.1 eV above a gap of about 0.6 eV, with 2 electrons between them for every 42 atoms."]}, "run_times": {"this_property": ["r²SCAN single point with electric field gradients (42 atoms, 144 k-points, spin-polarised): 5.9 min on 16 vCPUs (Intel Xeon).", "r²SCAN single point with electric field gradients on a coarser k-mesh as a check (42 atoms, 84 k-points, spin-polarised): 1.7 min on 16 vCPUs (Intel Xeon).", "Together these used 2.0 vCPU-hours."]}}